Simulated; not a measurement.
{"film": "amorphous In–Ga–Zn oxide (In:Ga:Zn = 1:2:1)", "defect": "one added Cl", "series": "Added Cl atoms in amorphous In–Ga–Zn oxide (In:Ga:Zn = 1:2:1), from site to site", "method": "Plane-wave PAW DFT in our DFT code, at the one k-point (¼, ¼, ¼) and at the film's own fixed lattice. r²SCAN found the structures, with the middle of a smooth cutoff at 330 eV in the searches and then at 540 eV. HSE06, DD-PBE0 and HISS are single points at those structures, at 510 eV. DD-PBE0 has 1/ε∞ = 0.287 of exact exchange, by the film's calculated ε∞, and HISS is a double range-separated hybrid. An even number of electrons was relaxed without spin, and then tested for a lower magnetic state in r²SCAN, but not in the hybrids. \"HSE06, relaxed\" is no single point, but has each structure converged again in HSE06. At each charge DFT relaxed starting structures about the site. Where a first round of those gave a form of the wanted sort, with an even number of electrons, a learned potential proposed more. The lowest form of that sort was taken, which needn't be the lowest in the cell. Where hops were searched, it then settled, step by step, into any lower minimum that it reaches with its charge kept, either over less than 0.2 eV or, if that minimum is no hop away, by a way no higher than its lowest hop. The film wasn't annealed about it. Only the ion Cl⁻ was searched, between the film's atoms or in the place of an O that it pushes out. The first starts lay within about 3.5 Å of the chosen O, and were followed wherever they relaxed to. A formation energy has the Fermi level at the same method's conduction edge, counts Cl from ½Cl₂ at rest, and has Kumagai and Oba's correction for a charge's images. The edges are from a 2×2×2 mesh through Γ. Electrons that spread over more than a quarter of the atoms are the band's, and give no value. Atoms' charges and spins, lengths and harmonic wavenumbers are r²SCAN's, the last with all but the defect's own atoms held. A free energy adds the ideal gases, those atoms' modes and an O₂'s spin states, less the chosen O's three modes for each O of the film that those atoms include or replace, and no other change in the film's vibrations or edges. To see whether the glass itself had relaxed, each of r²SCAN's forms was undone and relaxed, which can miss a gain. A form one hop away wasn't, and may include one. It's the end of a hop that was recorded, and others may end lower. In, Ga and Zn count as bonded to O, F or N within 2.65, 2.35 and 2.5 Å, and to Cl within 0.35 more. Two anions are bonded within 2.1 Å, or 2.3 with Cl. A metal's count of O leaves out an added O₂. Its bond to O is broken or made if it passes that length by 0.15 Å on both sides. Coordinates are in Å from the middle of the defect's anions, or from the O that has most of a lone hole, as are a form's distances to the chosen site and to other forms. The film's change leaves out any atom that is added or taken out, with its bonds.", "film's_making": "The film is modelled by 8 cubic, periodic and stoichiometric cells of 171 atoms, with no surface and no hydrogen of their own. A learned potential cooled each from a melt, at 10 K/ps from 1,900 to 700 K, at no pressure. r²SCAN relaxed the cells to zero pressure, though a cube keeps a shear stress of about 1 GPa, and aged them: it put a vacancy (neutral, and +2) or a proton at each O, or a hydride beside each metal atom, relaxed, undid that and relaxed again, and kept any form that was over 0.04 eV lower with no O–O or metal–metal bond. A wider search can still find lower ones. A sputtered or ALD film isn't made so, and its structure may differ.", "known_errors": "At 30 sites of ten such defects in three compositions, r²SCAN's search was repeated with up to twice the starts and other random shakes. Of their 55 forms, 51 kept their energy within 0.05 eV. The other four differed by 0.3 to 0.5 eV (20 to 35% of r²SCAN's mean gap), two each way, so a search can miss a lower form. In cells four times as large, relaxed again in r²SCAN at the lower cutoff and with no new search, 55 formation energies moved by 0.13 eV, and 39 levels by 0.12 (root mean squares; both about 9% of that gap). Those of charged added O, of two holes and of two trapped electrons moved by up to 0.5. At the same structures, 16 r²SCAN levels differed in VASP by 0.04 eV, and 47 formation energies by 0.08 (root mean squares; 3 and 6% of that gap).", "lab_check": "No energy or level of this defect in an amorphous film was compared with a measurement, so those and their trends with composition are unchecked. In crystals, the enthalpies of making ZnCl₂, GaCl₃ and InCl₃ from their metals' oxides and Cl₂, with O₂ given off, were compared with measured ones, at 298 K and with r²SCAN's harmonic modes. HSE06's were 0.06 eV off for each Cl (a root mean square; 25% of these small enthalpies), within our bar of 0.2 eV, r²SCAN's 28%, DD-PBE0's 24% and HISS's 9%. HSE06's changes between metals were off by 12% of the measured changes, within our bar of 50%. None has dispersion, which would lower these open crystals, so errors may cancel there. HSE06's gap of amorphous InGaZnO₄ is 21% under measured ones, and DD-PBE0's and HISS's are 8 to 9% over.", "cell": {"atoms": "In18 Ga36 Zn18 O99", "side_Å": 12.88, "film's_density_g/cm³": 5.66}, "site": "cell 2, site 126, an O that was chosen at random, apart from its cell's others", "cell's_gap_eV": {"r²SCAN": 1.57, "HSE06": 2.7, "DD-PBE0": 3.76, "HISS": 3.63, "HSE06, relaxed": 2.75}, "calculated_static_permittivity_in_the_correction": 12.2, "charges": [{"charge": "−1", "starting_structures": "45", "it_is": "a chloride ion", "its_anions": [{"atom": "Cl", "its_metals_(and_how_many_O_each_has)": "In at 2.56 Å (4 O), In at 2.68 Å (5 O)", "Bader_charge_e": -0.67}], "from_the_chosen_site_Å": 2.63, "film's_change": {"furthest_move": "O by 1.41 Å", "move_over_0.5_Å": "5 O", "bonds_broken": "1 In–O and 2 Zn–O", "bonds_made": "2 In–O and 2 Ga–O"}, "atoms_within_3.5_Å_xyz": "Cl 0.00 0.00 0.00; In 2.31 0.78 -0.79; In -0.11 -0.96 -2.50; O -0.72 -0.37 2.74; O 1.98 -1.21 -1.76; O -0.39 1.15 -2.73; O 1.67 2.69 -0.22; O -1.82 2.65 -0.10; Ga -2.36 -0.90 2.01; O -0.23 -2.87 -1.48; Ga 0.65 -1.66 2.72; O 0.32 -2.91 1.43; In -0.27 2.97 -1.49; O -2.61 -2.09 0.64; O 1.30 1.93 2.51; In 1.50 -3.09 -0.35", "its_own_atoms'_wavenumbers_cm⁻¹": [259, 174, 149], "formation_energy_eV": {"r²SCAN": -1.52, "HSE06": -1.29, "DD-PBE0": -1.77, "HISS": -1.71, "HSE06, relaxed": -1.33}, "of_which_the_images'_correction_in_r²SCAN_eV": 0.07, "to_add_for_a_free_energy_eV": {"against": "1 bar of Cl₂", "100 °C": 0.34}}], "notes": ["At charge −1, this is the form into which it settled while its hops were searched, 0.15 eV under the first search's lowest in r²SCAN."], "note_on_the_runs": "A run of rough relaxations has up to four, with the time of all and the steps of the longest.", "run_times": ["rough r²SCAN relaxations of a search, in our DFT code, 15 runs (171 to 172 atoms): 155 to 2,680 s each on 4 vCPUs (AMD EPYC, AMD EPYC 9755, Intel Xeon).", "relaxations with a learned potential, and not DFT (172 atoms): 7 s on one shared H100.", "r²SCAN relaxation and single point, in our DFT code, 3 runs (171 to 172 atoms): 183 to 414 s each on 8 vCPUs (AMD EPYC, Intel Xeon).", "single points in HSE06, DD-PBE0, HISS, with the search for lower states, in our DFT code, 2 runs (172 atoms): 39 to 52 s each on one H100.", "HSE06 relaxation and single point, in our DFT code, 2 runs (172 atoms): 25 to 34 s each on one H100.", "r²SCAN force constants by finite differences, in our DFT code, 3 runs (171 to 172 atoms): 275 to 542 s each on 8 vCPUs (AMD EPYC, Intel Xeon).", "the molecule Cl₂ in each method, with its modes, in our DFT code (2 atoms): 184 s on 8 vCPUs (Intel Xeon).", "rough r²SCAN relaxations of a search, in our DFT code (171 atoms): 62 s on 8 vCPUs (AMD EPYC).", "r²SCAN relaxation and single point, in our DFT code (171 atoms): 14 s on one H200.", "single points in HSE06, DD-PBE0, HISS, with the search for lower states, in our DFT code (171 atoms): 55 s on one H200.", "HSE06 relaxation and single point, in our DFT code (171 atoms): 23 s on one H200.", "single points in r²SCAN, HSE06, DD-PBE0, HISS, with the search for lower states, in our DFT code (171 atoms): 134 s on one H200.", "single points in HSE06, with the search for lower states, in our DFT code (171 atoms): 43 s on one H200."]}